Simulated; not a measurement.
{"formula": "Co3Ru", "space_group": "I4/mmm", "property": "orbital make-up of the electronic states", "method": {"name": "r²SCAN, with Löwdin's projections of the states", "program": "our DFT code", "known_error": "In our tests on 61 crystals, our DFT code and VASP agreed within 0.05 eV on a centre and 1 point on a share nine times in ten, but another choice of orbitals often changes a share by 10 to 60% of itself, and typically moves a centre by 0.1 eV, or by 0.3 for an early metal's d and 0.7 for a metal's p."}, "notes": ["Our DFT code projects the states on free atoms' orbitals, made orthogonal by Löwdin's method, and our own script averages over energy, so counts and shares are approximate.", "A shell's centre is the mean energy of the middle 80% of its filled states, over all its element's atoms, and its marks are the means around their 10% and 90% points. Its count includes its share of the bonds, so a formally empty shell has one too.", "Energies are from the Fermi level, and states are counted down to −12 eV. A shell may have gaps between its marks, so its centre is a mean and needn't be a level. Weight in a distant band can pull a mark far out, and the centre too.", "Densities of states are of both spins, and are converged to about 5%, except beside narrow peaks and in dips. Those at the Fermi level are averaged over about 0.1 eV, so beside a steep edge they take in its tail.", "The rest of the states lies in shells that aren't named, such as most elements' outer s, or in no orbital, as between the atoms. Most metals' empty p shells aren't projected on, so their neighbours' counts and shares take in part of that weight.", "The remaining notes are on the crystal's structure and ground state.", "r²SCAN puts the magnetic metals Cr, Fe and Co too low in energy beside many of their compounds, so one that has been made can seem unstable, most of all where that element is among its competing phases.", "r²SCAN can give a metal moments that are too large, or that the real one lacks, and can choose the wrong order."], "caution": "The crystal's structure or ground state is in some doubt; see the notes after the results.", "values": {"filled_shells": {"Co 3d": {"electrons_per_atom": 7.7, "centre_eV": -2.85, "lower_mark_eV": -4.9, "upper_mark_eV": -0.8}, "Ru 4d": {"electrons_per_atom": 7.5, "centre_eV": -2.9, "lower_mark_eV": -5.4, "upper_mark_eV": -0.7}}, "states_at_the_fermi_level_per_eV_per_atom": 0.74, "mean_states_per_eV_per_atom_in_ranges_from_the_fermi_level": {"−1.5 to 0 eV": 1.27, "−0.3 to 0 eV": 0.65, "0 to 0.3 eV": 0.8, "0 to 1.5 eV": 1.0}, "shares_at_the_fermi_level_percent": {"Co 3d": 66, "Ru 4d": 24, "the rest": 10}, "states_at_the_fermi_level_per_eV_per_atom_of_its_element": {"Co 3d": 0.65, "Ru 4d": 0.7}}, "structure": {"cell": {"a": 3.637, "c": 7.188}, "sites": [["Co", "2a", 0, 0, 0], ["Co", "4d", 0, 0.5, 0.25], ["Ru", "2b", 0, 0, 0.5]], "relaxed_in": "r²SCAN", "starting_structure": "a calculated one from the Open Quantum Materials Database"}, "ground_state": {"method": "r²SCAN", "program": "our DFT code", "energy_above_hull_meV_per_atom": 139, "magnetic_order": "ferromagnetic"}, "notes_on_the_results": {"notes": ["Within 1.5 eV of the Fermi level the density of states, per eV and atom and averaged over about 0.1 eV, is highest (1.85) at −1.00 eV. Within 1.5 eV of the Fermi level it is lowest (0.64) at −0.15 eV.", "The remaining notes are on the crystal's structure and ground state.", "Learned potentials relaxed some other structures of this formula and put them higher, and DFT didn't calculate them, so one may still be lower.", "The ground state leaves out spin–orbit coupling, which is strong on Ru, and can change or remove the moments, and with them the order and any gap."]}, "run_times": {"this_property": ["Our DFT code, r²SCAN single point with density of states (4 atoms, 11×11×11 k-mesh, 20×20×20 k-mesh for the density of states, spin-polarised): 17 s on 16 vCPUs (AMD EPYC)."]}}